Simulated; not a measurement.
{"formula": "GdTa4O12", "space_group": "Pm", "property": "Mössbauer parameters", "of": {"nucleus": "155Gd"}, "method": {"name": "r²SCAN", "program": "dft", "known_error": "In our tests its isomer shifts missed 17 measured ones by 0.02 mm/s on average, of a range of 0.7."}, "notes": ["The parameters are for atoms at rest. Velocities are for the γ ray of 86.5 keV. The coupling is eQVzz, for the ground level's tabulated quadrupole moment Q of +1270 mb (Stone, IAEA, INDC(NDS)-0833, 2021).", "The isomer shift is against a source in SmPd₃, from the density at the nucleus by a straight line that is fitted to the measured shifts of 17 sites. Thirteen of those sites are in closely related silicides, and none is in an oxide. In our tests on three metals, Vzz was 0.4 to 1.6 times the measured one.", "Spin–orbit coupling is left out, which can move the gradients at and beside Gd and Ta. In our tests it moved some heavy elements' by next to nothing, and Bi's in Bi₂Se₃ by over half.", "The gradients are those of the magnetic state, whose order, uneven filling of the orbitals or slight distortion can give a site a gradient or an asymmetry that the structure's symmetry forbids.", "The remaining notes are on the crystal's structure and ground state.", "r²SCAN can choose the wrong magnetic order, or give one to a crystal that really has none."], "caution": "The crystal's structure or ground state is in some doubt; see the notes after the results.", "values": {"sites": {"Gd": {"isomer_shift_mm_per_s": 0.61, "quadrupole_coupling_mm_per_s": 4.7, "Vzz_1e21_V_per_m2": 10.7, "asymmetry": 0.07, "Vzz_axis": "at 72° to its shortest bond (to O)"}}}, "structure": {"cell": {"a": 5.4, "b": 7.863, "c": 5.457, "beta": 90.64}, "sites": [["Gd", "1a", 0, 0, 0], ["Ta", "2c", 0.0021, 0.2688, 0.5303], ["Ta", "2c", 0.5001, 0.2567, 0.0361], ["O", "1a", 0.5735, 0, 0.0622], ["O", "1a", 0.9477, 0, 0.5338], ["O", "1b", 0.0916, 0.5, 0.5447], ["O", "1b", 0.4495, 0.5, 0.0143], ["O", "2c", 0.2049, 0.2065, 0.2521], ["O", "2c", 0.2598, 0.1956, 0.7758], ["O", "2c", 0.7143, 0.2812, 0.3278], ["O", "2c", 0.7888, 0.2527, 0.8262]], "relaxed_in": "r²SCAN", "starting_structure": "a calculated one from the Materials Project"}, "ground_state": {"method": "r²SCAN", "program": "dft", "energy_above_hull_meV_per_atom": 98, "magnetic_order": "ferromagnetic", "kind_of_order_is_decided_in_this_method": false}, "notes_on_the_results": {"notes": ["No hyperfine field is given, since in our tests at Eu and Gd its contact part was 3 to 8 times the whole measured field.", "The remaining notes are on the crystal's structure and ground state.", "The crystal's relaxation began in space group Amm2 with 17 atoms in the primitive cell, and didn't keep that symmetry.", "The magnetic order is undecided, since the lowest states are too close to rank with confidence.", "The gap depends on the order: in r²SCAN and on the same k-points, another state, with opposed spins and no net moment, has a gap that is 0.07 eV wider.", "In r²SCAN, a gap as narrow as this crystal's is often half the real one, or less."]}, "run_times": {"this_property": ["r²SCAN single point with electric field gradients (68 atoms, 128 k-points, spin-polarised): 32 min on 16 vCPUs (AMD EPYC)."]}}